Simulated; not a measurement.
{"formula": "Sn", "space_group": "P6_3/mmc", "property": "Bader charges", "method": {"name": "r²SCAN, with Bader's analysis of the density", "program": "our DFT code", "known_error": "In our tests on over 100 crystals, our DFT code's and VASP's mean charges of an element differed by 0.01 e in the median, and by about 0.3 e at most, in perchlorates, where our DFT code's match a calculation with all the electrons."}, "notes": ["A Bader charge is not an oxidation state: in a salt it's usually smaller, and in an alloy it also counts how the atoms share the space.", "Our own script averages the atoms' charges, and gives any maximum of the density on a bond between two like atoms of a non-metal or metalloid to those atoms.", "Electrons between the atoms, as in an electride, count as an atom's unless the density has a maximum there.", "The values leave out spin–orbit coupling."], "caution": "The crystal's structure or ground state is in some doubt; see the notes after the results.", "values": {"mean_charges_e": {"Sn": 0.0}, "mean_basin_volumes_Å3": {"Sn": 35.4}}, "structure": {"cell": {"a": 4.629, "c": 7.623}, "sites": [["Sn", "4f", "1/3", "2/3", 0.0629]], "relaxed_in": "r²SCAN", "starting_structure": "a calculated one from the Alexandria database"}, "ground_state": {"method": "r²SCAN", "program": "our DFT code", "energy_above_hull_meV_per_atom": 17, "magnetic_order": "none"}, "notes_on_the_results": {"notes": ["The remaining notes are on the crystal's structure and ground state.", "Another structure of this formula, a measured one (COD 9008568) in space group Fd-3m, lies 17 meV per atom below the crystal.", "The ground state's bands, in r²SCAN, touch or overlap only slightly, and that functional can close a real gap."]}, "run_times": {"this_property": ["Our DFT code, r²SCAN single point with Bader charges (4 atoms, 320 k-points): 6 s on 4 vCPUs (AMD EPYC)."]}}